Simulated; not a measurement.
{"formula": "Sr2MnPt3As4", "space_group": "P-4m2", "property": "Bader charges", "method": {"name": "r²SCAN, with Bader's analysis of the density", "program": "our DFT code", "known_error": "In our tests on over 100 crystals, our DFT code's and VASP's mean charges of an element differed by 0.01 e in the median, and by about 0.3 e at most, in perchlorates, where our DFT code's match a calculation with all the electrons."}, "notes": ["Sites are numbered by element in the order of the structure's list, and are given only where an element's atoms differ by 0.05 e or more.", "A Bader charge is not an oxidation state: in a salt it's usually smaller, and in an alloy it also counts how the atoms share the space.", "Our own script averages the atoms' charges, and gives any maximum of the density on a bond between two like atoms of a non-metal or metalloid to those atoms.", "Electrons between the atoms, as in an electride, count as an atom's unless the density has a maximum there.", "The values leave out spin–orbit coupling.", "The remaining notes are on the crystal's structure and ground state.", "r²SCAN can give a metal moments that are too large, or that the real one lacks, and can choose the wrong order."], "caution": "The crystal's structure or ground state is in some doubt; see the notes after the results.", "structure": {"cell": {"a": 4.427, "c": 10.276}, "sites": [["Sr", "2g", 0, 0.5, 0.2565], ["Mn", "1a", 0, 0, 0], ["Pt", "1b", 0.5, 0.5, 0], ["Pt", "2g", 0, 0.5, 0.6165], ["As", "1c", 0.5, 0.5, 0.5], ["As", "1d", 0, 0, 0.5], ["As", "2g", 0, 0.5, 0.8641]], "relaxed_in": "r²SCAN", "starting_structure": "a calculated one from the Alexandria database"}, "values": {"mean_charges_e": {"Sr": 1.44, "Mn": 0.83, "Pt": -0.81, "As": -0.32}, "charges_of_unlike_sites_e": {"As1": 0.02, "As2": 0.01, "As3": -0.65}, "mean_basin_volumes_Å3": {"Sr": 18.0, "Mn": 14.0, "Pt": 23.4, "As": 20.3}}, "ground_state": {"method": "r²SCAN", "program": "our DFT code", "energy_above_hull_meV_per_atom": 82, "magnetic_order": "ferromagnetic", "kind_of_order_is_decided_in_this_method": false}, "notes_on_the_results": {"notes": ["The remaining notes are on the crystal's structure and ground state.", "The magnetic order is undecided, since the lowest states are too close to rank with confidence."]}, "run_times": {"this_property": ["Our DFT code, r²SCAN single point with Bader charges (10 atoms, 512 k-points, spin-polarised): 47 s on 16 vCPUs (AMD EPYC)."]}}